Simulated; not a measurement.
{"formula": "K3Na8Fe(NO3)2(SO4)6·6H2O", "space_group": "R-3", "property": "electric field gradients and quadrupole couplings", "method": {"name": "r²SCAN+U+rVV10 (U = 2.5 eV on Fe)", "program": "dft", "known_error": "In our tests on 74 crystals, none a known magnet or with a U, 83 quadrupole couplings lay typically 10% from the measured ones, but small ones can be far off, and in four salts with nearly degenerate d orbitals Fe's Mössbauer splittings were mostly 1.6 to 3 times too large."}, "notes": ["The gradients are for atoms at rest. Vzz is the tensor's principal value of largest size. A coupling is the size of eQVzz/h, for the isotope's tabulated quadrupole moment Q (Stone, IAEA, INDC(NDS)-0833, 2021). A site's number counts its element's sites in the structure's order.", "The gradients are those of the magnetic state, whose order, uneven filling of the orbitals or slight distortion can give a site a gradient or an asymmetry that the structure's symmetry forbids. Where it makes a site's atoms differ, the largest is given. An NQR line leaves out the hyperfine field of that order, which would split it.", "Our tests had no ²H, and no ¹⁴N in a molecule. Where water or a CH₃, NH₃ or NH₄ group turns, a measured coupling is an average, and can be far smaller.", "The remaining notes are on the crystal's structure and ground state.", "In our tests on oxides, the gap in r²SCAN with a U missed measured ones by 0.5 eV on average, and was about as often too wide as too narrow.", "r²SCAN+U+rVV10 can choose the wrong magnetic order, or give one to a crystal that really has none."], "caution": "Some of these results are doubtful; see the notes after them.", "values": {"sites": {"K": {"Vzz_1e21_V_per_m2": -1.43, "asymmetry": 0.43, "isotope": "39K", "quadrupole_coupling_size_MHz": 2.09, "highest_NQR_line_MHz": 1.08}, "Na1": {"Vzz_1e21_V_per_m2": 0.131, "asymmetry": 0.0, "Vzz_axis": "along c", "isotope": "23Na", "quadrupole_coupling_size_MHz": 0.331, "highest_NQR_line_MHz": 0.165}, "Na2": {"Vzz_1e21_V_per_m2": 0.91, "asymmetry": 0.6, "Vzz_axis": "at 64° to its shortest bond (to O)", "isotope": "23Na", "quadrupole_coupling_size_MHz": 2.29, "highest_NQR_line_MHz": 1.21}, "Fe": {"Vzz_1e21_V_per_m2": 0.27, "asymmetry": 0.0}, "N": {"Vzz_1e21_V_per_m2": -0.015, "asymmetry": 0.0, "isotope": "14N", "quadrupole_coupling_size_MHz": 0.0073, "highest_NQR_line_MHz": 0.0054}, "H1": {"Vzz_1e21_V_per_m2": 3.58, "asymmetry": 0.11, "isotope": "2H", "quadrupole_coupling_size_MHz": 0.247, "highest_NQR_line_MHz": 0.192}, "H2": {"Vzz_1e21_V_per_m2": 3.57, "asymmetry": 0.12, "isotope": "2H", "quadrupole_coupling_size_MHz": 0.246, "highest_NQR_line_MHz": 0.192}, "S": {"Vzz_1e21_V_per_m2": 3.17, "asymmetry": 0.12, "isotope": "33S", "quadrupole_coupling_size_MHz": 5.32, "highest_NQR_line_MHz": 2.67}, "O1": {"Vzz_1e21_V_per_m2": 13.2, "asymmetry": 0.1, "isotope": "17O", "quadrupole_coupling_size_MHz": 8.15, "highest_NQR_line_MHz": 2.44}, "O2": {"Vzz_1e21_V_per_m2": 13.4, "asymmetry": 0.08, "isotope": "17O", "quadrupole_coupling_size_MHz": 8.27, "highest_NQR_line_MHz": 2.48}, "O3": {"Vzz_1e21_V_per_m2": 13.1, "asymmetry": 0.06, "isotope": "17O", "quadrupole_coupling_size_MHz": 8.13, "highest_NQR_line_MHz": 2.44}, "O4": {"Vzz_1e21_V_per_m2": 14.3, "asymmetry": 0.19, "isotope": "17O", "quadrupole_coupling_size_MHz": 8.86, "highest_NQR_line_MHz": 2.64}, "O5": {"Vzz_1e21_V_per_m2": 21.6, "asymmetry": 0.82, "isotope": "17O", "quadrupole_coupling_size_MHz": 13.4, "highest_NQR_line_MHz": 3.64}, "O6": {"Vzz_1e21_V_per_m2": -13.0, "asymmetry": 0.85, "isotope": "17O", "quadrupole_coupling_size_MHz": 8.05, "highest_NQR_line_MHz": 2.18}}}, "structure": {"cell": {"a": 10.745, "c": 24.734}, "sites": [["K", "9d", 0.5, 0, 0.5], ["Na", "6c", 0, 0, 0.3728], ["Na", "18f", 0.0251, 0.5031, 0.7423], ["Fe", "3b", 0, 0, 0.5], ["N", "6c", 0, 0, 0.0723], ["H", "18f", 0.0293, 0.7938, 0.693], ["H", "18f", 0.0612, 0.229, 0.6939], ["S", "18f", 0.0104, 0.498, 0.1109], ["O", "18f", 0.0045, 0.3924, 0.9193], ["O", "18f", 0.0281, 0.7439, 0.2522], ["O", "18f", 0.0554, 0.5251, 0.8354], ["O", "18f", 0.0465, 0.1631, 0.4496], ["O", "18f", 0.0638, 0.1348, 0.9279], ["O", "18f", 0.093, 0.8728, 0.6691]], "relaxed_in": "r²SCAN+U+rVV10 (U = 2.5 eV on Fe)", "starting_structure": "a measured one from the Crystallography Open Database"}, "ground_state": {"method": "r²SCAN+U+rVV10", "program": "dft", "energy_above_hull_meV_per_atom": 0, "magnetic_order": "ferromagnetic", "kind_of_order_is_decided_in_this_method": false}, "notes_on_the_results": {"notes": ["Where the asymmetry is near 1, Vzz's sign and axis say little.", "The remaining notes are on the crystal's structure and ground state.", "The magnetic order is undecided, since the lowest states are too close to rank with confidence. The spins lie 10.3 Å or more apart and hardly couple, so they would be paramagnetic at all but the lowest temperatures."]}, "run_times": {"this_property": ["r²SCAN+U+rVV10 single point with electric field gradients (68 atoms, 4×4×4 k-mesh, spin-polarised): 94 s on 16 vCPUs (AMD EPYC)."]}}